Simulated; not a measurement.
{"formula": "Er3CuGeS7", "space_group": "P6_3", "property": "band gap under pressure", "method": {"name": "r²SCAN, from cells of slightly less and more volume with the shape and atoms relaxed, at 0 K", "program": "our DFT code", "known_error": "In our tests of r²SCAN on nine mostly stiff crystals without moments, the gap's dE/d ln V was on average 1.0 eV from the measured one and its dE/dP 7 meV per GPa, though a soft crystal's error per GPa can be many times that; none of those tests used our PAW files with 4f in the core."}, "notes": ["With 4f held in the core, the band edges are those of the other electrons, and the real crystal may have a 4f level between them.", "The remaining notes are on the crystal's structure and ground state.", "Er is calculated as trivalent, with its 4f electrons held in the core, so their moment and levels are left out. Its PAW file is pslibrary's, regenerated with an added f projector that was set by agreement with VASP.", "r²SCAN puts Cu's and Ag's filled d levels too high, so such a compound's gap is typically 0.6 to 1.1 eV too narrow, and can close."], "structure": {"cell": {"a": 9.706, "c": 5.886}, "sites": [["Er", "6c", 0.1407, 0.3593, 0], ["Cu", "2a", 0, 0, 0.086], ["Ge", "2b", "1/3", "2/3", 0.4199], ["S", "2b", "1/3", "2/3", 0.7938], ["S", "6c", 0.0961, 0.5735, 0.2586], ["S", "6c", 0.1068, 0.2609, 0.5589]], "relaxed_in": "r²SCAN", "starting_structure": "a calculated one from the Materials Project"}, "values": {"gap_slope_with_pressure_meV_per_GPa": 29.9, "gap_slope_with_log_volume_eV": -1.93, "least_direct_gap_slope_with_log_volume_eV": -1.93, "hydrostatic_bulk_modulus_GPa": 64.5}, "ground_state": {"method": "r²SCAN", "program": "our DFT code", "energy_above_hull_meV_per_atom": 0, "band_gap_eV": 2.04, "magnetic_order_without_4f_moments": "none"}, "notes_on_the_results": {"notes": ["With 2% less and more volume (steps of 0.02 in ln V), and the shape and atoms relaxed, the pressure changes by +1.34 and −1.24 GPa, which is a bulk modulus of 64.5 GPa. Each 1% of volume changes a by 0.15% and c by 0.71%.", "The r²SCAN gap changes by +37 meV when squeezed and by −40 meV when stretched, so dE/d ln V is −1.93 eV and dE/dP is 29.9 meV per GPa.", "The gap stays direct, so the least direct gap has nearly the same slope."]}, "run_times": {"this_property": ["Our DFT code, r²SCAN relaxation in a fixed cell, 5 runs (24 atoms, 112 k-points): from 26 s (3 steps) to 53 s (5 steps) on 16 vCPUs (AMD EPYC), summing to 3.4 min.", "Our DFT code, r²SCAN single point with band energies, 3 runs (24 atoms, 36 k-points, bands at 34 k-points): 22 to 25 s each on 16 vCPUs (AMD EPYC), summing to 69 s.", "Together these used 72 vCPU-minutes."]}}